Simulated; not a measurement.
{"formula": "HgTiO3", "space_group": "R-3c", "property": "orbital make-up of the electronic states", "method": {"name": "r²SCAN, with Löwdin's projections of the states", "program": "our DFT code", "known_error": "In our tests on 61 crystals, our DFT code and VASP agreed within 0.05 eV on a centre and 1 point on a share nine times in ten, but another choice of orbitals often changes a share by 10 to 60% of itself, and typically moves a centre by 0.1 eV, or by 0.3 for an early metal's d and 0.7 for a metal's p."}, "notes": ["Our DFT code projects the states on free atoms' orbitals, made orthogonal by Löwdin's method, and our own script averages over energy, so counts and shares are approximate.", "A shell's centre is the mean energy of the middle 80% of its filled states, over all its element's atoms, and its marks are the means around their 10% and 90% points. Its count includes its share of the bonds, so a formally empty shell has one too.", "What a shell has below the lowest energy that is counted, as in the 2s bands of N, O and F, is left out, so its count can be short.", "Energies are from the valence-band top, and states are counted down to −12 eV, or −17 for Hg 5d. A shell may have gaps between its marks, so its centre is a mean and needn't be a level. Weight in a distant band can pull a mark far out, and the centre too.", "The shares of the highest filled and the lowest empty state are means over any states that are degenerate with them. Those within 0.3 eV can differ, since a flatter band nearby can outweigh that state.", "These states are calculated without spin–orbit coupling, which would split Hg 5d.", "The remaining notes are on the crystal's structure and ground state.", "The measured crystal that matches it was made under high pressure, and may be only metastable at normal pressure.", "A real form can lie above another if it is made at high pressure or temperature. DFT can also misrank two forms, as r²SCAN puts rutile above anatase, and hcp Co above bcc.", "The gap in r²SCAN is typically 20 to 30% too narrow, by our tests."], "caution": "Some of these results are doubtful; see the notes after them.", "structure": {"cell": {"a": 5.385, "c": 13.64}, "sites": [["Hg", "6a", 0, 0, 0.25], ["Ti", "6b", 0, 0, 0], ["O", "18e", 0.4166, 0, 0.25]], "relaxed_in": "r²SCAN", "starting_structure": "a measured one from the Crystallography Open Database"}, "values": {"filled_shells": {"Hg 5d": {"electrons_per_atom": 9.9, "centre_eV": -5.05, "lower_mark_eV": -6.0, "upper_mark_eV": -2.3}, "Ti 3d": {"electrons_per_atom": 1.9, "centre_eV": -3.46, "lower_mark_eV": -5.6, "upper_mark_eV": -1.3}, "O 2p": {"electrons_per_atom": 5.0, "centre_eV": -2.54, "lower_mark_eV": -5.4, "upper_mark_eV": -0.6}}, "shares_within_0.3_eV_of_the_valence_band_top_percent": {"O 2p": 88, "Hg 5d": 9, "Ti 3d": 1, "the rest": 1}, "shares_within_0.3_eV_of_the_conduction_band_bottom_percent": {"Ti 3d": 25, "O 2p": 21, "Hg 5d": 2, "the rest": 52}, "shares_of_the_highest_filled_state_percent": {"O 2p": 88, "Hg 5d": 9, "Ti 3d": 2, "the rest": 1}, "shares_of_the_lowest_empty_state_percent": {"O 2p": 24, "Ti 3d": 14, "Hg 5d": 3, "the rest": 58}}, "ground_state": {"method": "r²SCAN", "program": "our DFT code", "energy_above_hull_meV_per_atom": 73, "magnetic_order": "none"}, "notes_on_the_results": {"notes": ["The rest of the states lies in shells that aren't named, such as most elements' outer s, or in no orbital, as between the atoms. At the conduction-band bottom it is so large that the named shells are a poor description. Most metals' empty p shells aren't projected on, so their neighbours' counts and shares take in part of that weight.", "The remaining notes are on the crystal's structure and ground state.", "Another structure of this formula, one built by analogy with a form of CdTiO₃, in space group R-3, lies 19 meV per atom below the crystal."]}, "run_times": {"this_property": ["Our DFT code, r²SCAN single point with density of states (10 atoms, 6×6×6 k-mesh, 13×13×13 k-mesh for the density of states): 15 s on 16 vCPUs (AMD EPYC)."]}}